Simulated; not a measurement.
{"formula": "CsCo2PdBr8", "space_group": "R-3", "property": "band gap", "method": {"name": "HSE06, without phonons or spin–orbit coupling", "program": "dft", "known_error": "In our tests on 44 magnetic insulators of 3d metals, HSE06 missed the measured gap, mostly an edge of absorption, by 0.7 eV on average, and was usually too wide."}, "notes": ["The least direct gap is taken within one spin.", "HSE06's band edges were sought on its k-mesh, at points where the ground state's bands lie at or near their edges, and where its own levels pointed to a narrower gap. So a place that symmetry doesn't fix is usually taken from those bands, and is only rough.", "HSE06 can hold up moments and open a false gap in a compound that is really a metal, as many with one d electron or a mixed valence are.", "Coordinates of k are in the reciprocal axes of the conventional cell.", "The remaining notes are on the crystal's structure and ground state.", "r²SCAN+U+rVV10 can choose the wrong magnetic order, or give one to a crystal that really has none."], "caution": "The crystal's structure or ground state is in some doubt; see the notes after the results.", "values": {"band_gap_eV": 1.01, "gap_type": "indirect", "valence_top_at": "zone-boundary point k = (0, 0, 1.5)", "conduction_bottom_at": "near k = (0.44, −0.32, 1.23)", "least_direct_gap_eV": 1.15, "least_direct_gap_at": "near k = (0.3, −0.14, 0.94)", "sizes_of_the_largest_moments_within_atomic_spheres_μB": {"Co": 2.57, "Pd": 0.48}}, "structure": {"cell": {"a": 6.537, "c": 28.587}, "sites": [["Cs", "3a", 0, 0, 0], ["Co", "6c", 0, 0, 0.2418], ["Pd", "3b", 0, 0, 0.5], ["Br", "6c", 0, 0, 0.3239], ["Br", "18f", -0.0234, 0.307, 0.4476]], "relaxed_in": "r²SCAN+U+rVV10 (U = 2.3 eV on Co)", "starting_structure": "a calculated one from the Alexandria database"}, "ground_state": {"method": "r²SCAN+U+rVV10", "program": "dft", "energy_above_hull_meV_per_atom": 84, "band_gap_eV": 0.29, "magnetic_order": "ferrimagnetic"}, "notes_on_the_results": {"notes": ["Both edges belong to the minority spin.", "The remaining notes are on the crystal's structure and ground state.", "A distortion to a lower symmetry strains the crystal by up to 3.0% and shifts atoms by up to 0.07 Å, which is averaged out in the structure that is given."]}, "run_times": {"this_property": ["HSE06 single point with band energies, 4 runs (12 atoms, 24 k-points, spin-polarised): from 46 s (bands at 15 k-points) to 1.7 min (bands at 14 k-points) on 16 vCPUs, summing to 4.9 min."]}}